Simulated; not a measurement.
{"formula": "Cu2AlBSe4", "space_group": "I-4", "property": "surface energy and band edges", "of": {"face": "(1 0 1)", "terminations": ["Cu, with Se at 0.42 Å beneath it as cut", "Se, with B at 0.53 Å, Se at 1.05 Å and Al at 1.73 Å beneath it as cut"]}, "method": {"name": "r²SCAN on a slab, with HSE06 for the band edges that are marked so", "program": "dft", "known_error": "In our tests on ten faces, ionisation energies were on average 0.4 eV off in HSE06 and 0.8 in r²SCAN, and up to 1.1 and 1.7 too low (MgO), and seven faces' affinities 0.3 and 0.4 eV off on average, and up to 0.9 and 1.2; the surface energy is untested."}, "notes": ["The band edges are the crystal's own, and leave out the face's states in the gap, which either side may hold.", "The cut breaks 9.4 Cu–Se (2.38 to 2.44 Å) and 3.1 B–Se (2.09 Å) bonds per nm², for the two new faces together.", "The slab's two sides differ, so its energy and stress are their means, and any pair of numbers is in the order of the terminations.", "The slab is bare and stoichiometric. A learned potential (PET-OMat) chose its cut and starting positions, from which r²SCAN relaxed it, with its middle held. A reconstruction may have been missed.", "The remaining notes are on the crystal's structure and ground state.", "r²SCAN puts Cu's and Ag's filled d levels too high, so such a compound's gap is typically 0.6 to 1.1 eV too narrow, and can close."], "caution": "Some of these results are doubtful; see the notes after them.", "structure": {"cell": {"a": 5.424, "c": 10.442}, "sites": [["Cu", "2a", 0, 0, 0], ["Cu", "2c", 0, 0.5, 0.25], ["Al", "2b", 0, 0, 0.5], ["B", "2d", 0, 0.5, 0.75], ["Se", "8g", 0.222, 0.2754, 0.8645]], "relaxed_in": "r²SCAN", "starting_structure": "a calculated one from the Open Quantum Materials Database", "slab": {"atoms": 40, "thickness_A": 24.1, "surface_cell": {"a": 5.42, "b": 6.48, "gamma": 114.7}}}, "values": {"mean_surface_energy_J_per_m2": 0.37, "ionisation_energy_eV": [5.07, 5.36], "electron_affinity_eV": [3.24, 3.54], "ionisation_energy_hse06_eV": [5.63, 5.9], "electron_affinity_hse06_eV": [2.99, 3.27], "empty_surface_states_below_conduction_bottom_eV": 0.26, "mean_tensile_surface_stress_averaged_over_directions_N_per_m": 0.2, "outer_atoms_move_out_from_slab_middle_A": [{"Cu": -0.83}, {"Se": -0.13}]}, "ground_state": {"method": "r²SCAN", "program": "dft", "energy_above_hull_meV_per_atom": 35, "magnetic_order": "none"}, "notes_on_the_results": {"notes": ["Relaxing forms new Cu–Cu bonds of 2.60 Å.", "It moves Cu atoms by up to 1.1 Å, so the values are of a face that has rearranged, and may no longer end as it was cut."]}, "run_times": {"this_property": ["The learned potential PET-OMat, first guess at the structure, which DFT may not use (8 atoms): 8 s on 4 vCPUs (AMD EPYC).", "The learned potential PET-OMat, screening and relaxations of candidate slabs, 3 runs (at most 128 atoms): from 57 s (1 face) to 5.4 min (14 faces) on 16 vCPUs (AMD EPYC), summing to 8.0 min.", "r²SCAN single point, 12 runs: from 15 s (24 atoms, 16 k-points, cell with vacuum) to 3.1 min (72 atoms, 40 k-points, cell with vacuum) on 16 vCPUs (AMD EPYC), summing to 9.9 min.", "r²SCAN single point, 6 runs: from 13 s (24 atoms, 4 k-points, cell with vacuum) to 31 s (8 atoms, 216 k-points) on 4 vCPUs (AMD EPYC), summing to 1.9 min.", "r²SCAN relaxation in a fixed cell, 6 runs (cell with vacuum): from 18 s (24 atoms, 9 k-points, 6 steps) to 1.8 min (72 atoms, 10 k-points, 6 steps) on 16 vCPUs (AMD EPYC), summing to 4.2 min.", "r²SCAN single point with band energies, 3 runs (cell with vacuum): from 63 s (40 atoms, 16 k-points, bands at 29 k-points) to 3.4 min (72 atoms, 12 k-points, bands at 22 k-points) on 16 vCPUs (AMD EPYC), summing to 5.6 min.", "r²SCAN single point with band energies, 2 runs (8 atoms, bands at 1 k-point): 8 s (75 k-points) and 9 s (4×4×4 k-mesh) on 4 vCPUs (AMD EPYC).", "HSE06 single point with band energies (8 atoms, 75 k-points, bands at 3 k-points): 20 s on 16 vCPUs (AMD EPYC).", "HSE06 single point, 3 runs (cell with vacuum): from 30 s (24 atoms, 4 k-points) to 3.5 min (48 atoms, 6 k-points) on 16 vCPUs (AMD EPYC), summing to 4.7 min.", "Together these used 8.9 vCPU-hours.", "These runs were for 3 cuts of its faces together."]}}